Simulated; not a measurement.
{"formula": "Ga3AlP4", "space_group": "P-43m", "property": "Bader charges", "method": {"name": "r²SCAN, with Bader's analysis of the density", "program": "our DFT code", "known_error": "In our tests on over 100 crystals, our DFT code's and VASP's mean charges of an element differed by 0.01 e in the median, and by about 0.3 e at most, in perchlorates, where our DFT code's match a calculation with all the electrons."}, "notes": ["A Bader charge is not an oxidation state: in a salt it's usually smaller, and in an alloy it also counts how the atoms share the space.", "Our own script averages the atoms' charges, and gives any maximum of the density on a bond between two like atoms of a non-metal or metalloid to those atoms.", "The remaining notes are on the crystal's structure and ground state.", "The gap in r²SCAN is typically 20 to 30% too narrow, by our tests."], "structure": {"cell": {"a": 5.46}, "sites": [["Ga", "3c", 0, 0.5, 0.5], ["Al", "1a", 0, 0, 0], ["P", "4e", 0.25, 0.25, 0.25]], "relaxed_in": "r²SCAN", "starting_structure": "an ordered model of a disordered alloy, made by putting other elements into a structure from the Materials Project or the Crystallography Open Database and relaxing it with the learned potential PET-OMat"}, "values": {"mean_charges_e": {"Ga": 0.91, "Al": 2.19, "P": -1.23}, "mean_basin_volumes_Å3": {"Ga": 14.8, "Al": 6.3, "P": 28.1}}, "ground_state": {"method": "r²SCAN", "program": "our DFT code", "energy_above_hull_meV_per_atom": 3, "magnetic_order": "none"}, "run_times": {"this_property": ["Our DFT code, r²SCAN single point with Bader charges (8 atoms, 256 k-points): 12 s on 4 vCPUs (AMD EPYC)."]}}